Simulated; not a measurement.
{"formula": "Sc4InGeN2", "space_group": "P-6m2", "property": "orbital make-up of the electronic states", "method": {"name": "r²SCAN, with Löwdin's projections of the states", "program": "our DFT code", "known_error": "In our tests on 61 crystals, our DFT code and VASP agreed within 0.05 eV on a centre and 1 point on a share nine times in ten, but another choice of orbitals often changes a share by 10 to 60% of itself, and typically moves a centre by 0.1 eV, or by 0.3 for an early metal's d and 0.7 for a metal's p."}, "notes": ["Our DFT code projects the states on free atoms' orbitals, made orthogonal by Löwdin's method, and our own script averages over energy, so counts and shares are approximate.", "A shell's centre is the mean energy of the middle 80% of its filled states, over all its element's atoms, and its marks are the means around their 10% and 90% points. Its count includes its share of the bonds, so a formally empty shell has one too.", "What a shell has below the lowest energy that is counted, as in the 2s bands of N, O and F, is left out, so its count can be short.", "Energies are from the Fermi level, and states are counted down to −12 eV, or −17 for In 5s and Ge 4s. A shell may have gaps between its marks, so its centre is a mean and needn't be a level. Weight in a distant band can pull a mark far out, and the centre too.", "Densities of states are of both spins, and are converged to about 5%, except beside narrow peaks and in dips. Those at the Fermi level are averaged over about 0.1 eV, so beside a steep edge they take in its tail.", "The rest of the states lies in shells that aren't named, such as most elements' outer s, or in no orbital, as between the atoms. Most metals' empty p shells aren't projected on, so their neighbours' counts and shares take in part of that weight.", "The d shell of Sc is wide enough to take in part of the neighbours' states, so its weight in the filled states and at the Fermi level can be too high.", "These states are calculated without spin–orbit coupling, which would split In 5p."], "values": {"filled_shells": {"Sc 3d": {"electrons_per_atom": 1.7, "centre_eV": -2.56, "lower_mark_eV": -5.2, "upper_mark_eV": -0.3}, "In 5s": {"electrons_per_atom": 1.2, "centre_eV": -5.24, "lower_mark_eV": -8.1, "upper_mark_eV": -2.0}, "In 5p": {"electrons_per_atom": 2.4, "centre_eV": -2.31, "lower_mark_eV": -6.3, "upper_mark_eV": -0.6}, "Ge 4s": {"electrons_per_atom": 1.5, "centre_eV": -8.39, "lower_mark_eV": -10.2, "upper_mark_eV": -5.1}, "Ge 4p": {"electrons_per_atom": 2.9, "centre_eV": -2.52, "lower_mark_eV": -5.8, "upper_mark_eV": -1.1}, "N 2p": {"electrons_per_atom": 4.2, "centre_eV": -4.19, "lower_mark_eV": -5.1, "upper_mark_eV": -3.4}}, "states_at_the_fermi_level_per_eV_per_atom": 0.42, "mean_states_per_eV_per_atom_in_ranges_from_the_fermi_level": {"−1.5 to 0 eV": 0.36, "−0.3 to 0 eV": 0.41, "0 to 0.3 eV": 0.37, "0 to 1.5 eV": 0.41}, "shares_at_the_fermi_level_percent": {"Sc 3d": 80, "In 5p": 8, "Ge 4p": 5, "N 2p": 1, "In 5s": 1, "the rest": 4}, "states_at_the_fermi_level_per_eV_per_atom_of_its_element": {"Sc 3d": 0.67, "In 5s": 0.041, "In 5p": 0.27, "Ge 4s": 0.012, "Ge 4p": 0.18, "N 2p": 0.022}}, "structure": {"cell": {"a": 3.254, "c": 14.162}, "sites": [["Sc", "2g", 0, 0, 0.348], ["Sc", "2h", "1/3", "2/3", 0.1773], ["In", "1a", 0, 0, 0], ["Ge", "1d", "1/3", "2/3", 0.5], ["N", "2i", "2/3", "1/3", 0.2615]], "relaxed_in": "r²SCAN", "starting_structure": "a calculated one from the Open Quantum Materials Database"}, "ground_state": {"method": "r²SCAN", "program": "our DFT code", "energy_above_hull_meV_per_atom": 81, "magnetic_order": "none"}, "notes_on_the_results": {"notes": ["Within 1.5 eV of the Fermi level the density of states, per eV and atom and averaged over about 0.1 eV, is highest (0.63) at the upper end of that range. Within 1.5 eV of the Fermi level it is lowest (0.19) at −1.45 eV."]}, "run_times": {"this_property": ["Our DFT code, r²SCAN single point with density of states (8 atoms, 507 k-points, 2,645-point k-mesh for the density of states): 56 s on 4 vCPUs (AMD EPYC)."]}}